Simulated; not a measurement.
{"formula": "C2H7NS", "space_group": "Cc", "property": "band gap", "method": {"name": "HSE06, without phonons or spin–orbit coupling, but for the values that name the coupling", "program": "dft", "known_error": "In our tests on crystals of molecules or rare-gas atoms, HSE06's gap was 2 to 4.6 eV narrower than our G₀W₀'s and 3.8 narrower than one measured band gap, though 0.3 above one edge of absorption."}, "notes": ["HSE06's band edges were sought on its k-mesh, at points where the ground state's bands lie at or near their edges, and where its own levels pointed to a narrower gap. So a place that symmetry doesn't fix is usually taken from those bands, and is only rough.", "Coordinates of k are in the reciprocal axes of the conventional cell."], "structure": {"cell": {"a": 5.199, "b": 9.13, "c": 8.779, "beta": 100.13}, "sites": [["C", "4a", 0, 0.0039, 0], ["C", "4a", 0.2334, 0.4895, 0.8978], ["H", "4a", -0.0212, 0.3726, 0.244], ["H", "4a", 0.0829, 0.4628, 0.9661], ["H", "4a", 0.1428, 0.0354, 0.9282], ["H", "4a", 0.151, 0.2891, 0.4018], ["H", "4a", 0.2325, 0.4036, 0.8111], ["H", "4a", 0.3031, 0.3414, 0.2496], ["H", "4a", 0.4949, 0.4072, 0.5829], ["N", "4a", 0.1622, 0.3694, 0.3169], ["S", "4a", 0.0985, 0.1665, 0.6019]], "relaxed_in": "r²SCAN+rVV10", "starting_structure": "a measured one from the Crystallography Open Database"}, "values": {"band_gap_eV": 4.86, "gap_type": "indirect", "valence_top_at": "zone-boundary point k = (0, 1, 0)", "conduction_bottom_at": "near k = (0, 0.75, 0)", "least_direct_gap_eV": 4.91, "least_direct_gap_at": "near k = (0, 0.89, 0)", "band_gap_with_spin_orbit_eV": 4.86}, "ground_state": {"method": "r²SCAN+rVV10", "program": "dft", "energy_above_hull_meV_per_atom": 79, "band_gap_eV": 3.94, "magnetic_order": "none"}, "notes_on_the_results": {"notes": ["At their nearest, the two edges' k-points lie 0.17 Å⁻¹ apart.", "Spin–orbit coupling doesn't change the gap in r²SCAN on this structure, and so is taken not to change HSE06's."]}, "run_times": {"this_property": ["HSE06 single point with band energies (22 atoms, 24 k-points, bands at 2 k-points): 14 s on 16 vCPUs (AMD EPYC).", "r²SCAN single point (22 atoms, 48 k-points): 8 s on 4 vCPUs (AMD EPYC).", "r²SCAN single point (22 atoms, 196 k-points): 10 s on 16 vCPUs (AMD EPYC).", "r²SCAN single point with band energies (22 atoms, 48 k-points, bands at 116 k-points): 12 s on 16 vCPUs (AMD EPYC).", "r²SCAN single point with band energies, 2 runs (22 atoms, 48 k-points): 10 s (bands at 10 k-points) and 11 s (bands at 15 k-points) on 4 vCPUs (AMD EPYC).", "r²SCAN+SOC single point with band energies (22 atoms, 48 k-points, with a search for the band edges over many further k-points): 24 s on 16 vCPUs (AMD EPYC).", "Together these used 18 vCPU-minutes.", "Of these, the runs added for a study of the band edges with spin–orbit coupling (methods run: r²SCAN, r²SCAN+SOC) used 14 vCPU-minutes.", "A calculation may also rest on runs that weren't added for it."]}}